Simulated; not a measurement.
{"formula": "Ca4NiSn8", "space_group": "Pmm2", "property": "plasma frequency and Fermi velocity", "method": {"name": "r²SCAN", "program": "The DFT code and BoltzTraP2 26.3.1", "known_error": "In our tests on 28 metals, its plasma frequencies missed the measured ones by 13% in the median and were mostly too high, most of all in the magnets Fe and FeSn, at 1.7 and 2.6 times the measured."}, "notes": ["BoltzTraP2 interpolated the bands from 1890 irreducible k-points. The sums over the Fermi surface are at 300 K, without spin–orbit coupling. The plasma frequency is Drude's, unscreened. All electrons are taken to have one mean free path λ, which isn't calculated. Correlations that make electrons heavier are left out."], "structure": {"cell": {"a": 4.498, "b": 4.645, "c": 16.286}, "sites": [["Ca", "1a", 0, 0, 0], ["Ca", "1b", 0, 0.5, 0.4888], ["Ca", "1c", 0.5, 0, 0.1827], ["Ca", "1d", 0.5, 0.5, 0.6933], ["Ni", "1a", 0, 0, 0.7917], ["Sn", "1a", 0, 0, 0.3398], ["Sn", "1a", 0, 0, 0.6387], ["Sn", "1b", 0, 0.5, 0.1581], ["Sn", "1b", 0, 0.5, 0.859], ["Sn", "1c", 0.5, 0, 0.5221], ["Sn", "1c", 0.5, 0, 0.8557], ["Sn", "1d", 0.5, 0.5, 0.0257], ["Sn", "1d", 0.5, 0.5, 0.3265]], "relaxed_in": "r²SCAN", "starting_structure": "a calculated one from the Alexandria database"}, "values": {"plasma_frequency_eV": 4.15, "rms_fermi_velocity_1e5_m_per_s": 6.08, "resistivity_times_mean_free_path_1e-16_ohm_m2": 18.8, "lowest_plasma_frequency_eV": 2.69, "highest_plasma_frequency_eV": 5.12, "resistivity_times_mean_free_path_along_best_axis_1e-16_ohm_m2": 12.8, "resistivity_times_mean_free_path_along_worst_axis_1e-16_ohm_m2": 38.9}, "ground_state": {"method": "r²SCAN", "program": "dft", "energy_above_hull_meV_per_atom": 83, "magnetic_order": "none"}, "notes_on_the_results": {"notes": ["The plasma frequency is 5.12 eV along a, 4.26 along b and 2.69 along c, with a root mean square of 4.15. On their own k-mesh, these sums have 0.47 states per eV and atom at the Fermi level.", "The resistivity times λ is 12.8 × 10⁻¹⁶ Ω m² along a, 18.0 along b and 38.9 along c, with a harmonic mean of 18.8."]}, "run_times": {"this_property": ["r²SCAN single point with band energies, 10 runs (13 atoms, 140 k-points): from 18 s (bands at 48 k-points) to 2.5 min (bands at 320 k-points) on 16 vCPUs, summing to 11 min.", "BoltzTraP2, band interpolation and Boltzmann transport, 5 runs (13 atoms, 8 bands): from 3 s (48 irreducible k-points) to 20 s (1,890 irreducible k-points) on 4 vCPUs (Intel Xeon), summing to 45 s.", "Together these used 3.0 vCPU-hours."]}}